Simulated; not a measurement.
{"formula": "MnCo8", "space_group": "I4/mmm", "property": "magnetic ground state among collinear orders", "method": {"name": "r²SCAN", "program": "dft", "known_error": "On metals of V to Ni other than oxides and halides in our tests, it told rightly whether a magnet has a net moment or is an antiferromagnet in 82 of 96, made strong magnets' net moments 14% too large on average, and gave moments to 13 of 22 that have no magnetic order. Its competing phases and elements may have used one too. Put on one zero, their energies agreed within 0.13 meV per atom in nine of ten, but about one magnetic run in fifty ended in another state."}, "notes": ["The moments are spins alone, and a site's is that within a sphere whose radius is about 0.4 of its atom's shortest bond.", "A label such as Co1 counts that element's sites, in the structure's order.", "Moments that are too large can reverse the polarisation's sign, as they do in iron.", "r²SCAN puts the magnetic metals Cr, Fe and Co too low in energy beside many of their compounds, so one that has been made can seem unstable, most of all where that element is among its competing phases.", "In our tests r²SCAN made most magnetic metals' net moments too large, a few by over half. A weak moment can be several times too large, and even a large one may not be real."], "caution": "Some of these results are doubtful; see the notes after them.", "structure": {"cell": {"a": 7.516, "c": 3.552}, "sites": [["Mn", "2a", 0, 0, 0], ["Co", "8h", 0.3273, 0.3273, 0], ["Co", "8i", 0.34, 0, 0]], "relaxed_in": "r²SCAN", "starting_structure": "a calculated one from the Alexandria database"}, "values": {"magnetic_order": "ferromagnetic", "kind_of_order_is_decided_in_this_method": true, "net_moment_μB_per_formula_unit": 18.0, "magnetisation_T": 2.09, "site_moments_μB": {"Mn": 3.47, "Co1": 1.97, "Co2": 1.9}, "spin_polarisation_at_fermi_level_percent": -52, "list_of_orders": [{"order": "parallel spins", "energy_meV_per_magnetic_atom": 0}, {"order": "Co opposed to Mn (spins opposed in none of the Co2–Co2 pairs at 2.40 Å, none of the Co1–Co1 pairs at 2.42 Å, none of the Co1–Co2 pairs at 2.46 Å and all of the Co1–Mn pairs at 2.55 Å)", "energy_meV_per_magnetic_atom": 91}, {"order": "spins opposed in none of the Co2–Co2 pairs at 2.40 Å, half of the Co1–Co1 pairs at 2.42 Å, none of the Co1–Co2 pairs at 2.46 Å and half of the Co1–Mn pairs at 2.55 Å", "energy_meV_per_magnetic_atom": 203}, {"order": "spins opposed in all of the Co2–Co2 pairs at 2.40 Å, half of the Co1–Co1 pairs at 2.42 Å, all of the Co1–Co2 pairs at 2.46 Å and half of the Co1–Mn pairs at 2.55 Å", "energy_meV_per_magnetic_atom": 334}]}, "ground_state": {"method": "r²SCAN", "program": "dft", "energy_above_hull_meV_per_atom": 44}, "notes_on_the_results": {"notes": ["By their coarse meshes of k-points, the list's energies can be several meV off.", "The polarisation is averaged over about 0.1 eV, and is negative since it favours the minority spin.", "This is the lowest state found from ten collinear starts. The list's distances and energies, per Mn or Co atom, are from rougher runs with fewer k-points, on the structure relaxed from parallel spins. With the two compared states relaxed and with the full k-points, the best other state lies 89 meV per Mn or Co atom higher. The list leaves out further states, from +267 up."]}}